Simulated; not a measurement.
{"fragment": "BH2OC(CH3)(CHC(CH3)(O))", "formula": "BC5H9O2", "face": "Ir(211)", "about": "Part of a network of reactions for the thermal atomic layer deposition of Ir on itself. The slab was cut from the crystal at rev-vdW-DF2's lattice (a = 3.859 Å), and is 8.5 Å thick, with its lowest 50% of atoms held. It has (111) terraces three atoms wide, between (100) steps. In rev-vdW-DF2's tests of this slab with Cl, CO and an adatom, a finer k-mesh than the energies' moved an energy of adsorption by up to 0.008 eV (0.4%), a wider cell (where the site was the same) by 0.009 eV (0.5%), and more held layers by 0.02 eV (1.2%), where the percentages are of those energies' mean size.", "method": "Plane-wave PAW DFT. rev-vdW-DF2 made the structures and vibrations, from starts that learned potentials proposed, and r²SCAN+rVV10, optB88-vdW and RPBE are single points on those structures. optB88-vdW is close kin to rev-vdW-DF2, so their agreement shows little, and RPBE has no dispersion, so it binds large fragments too weakly. A star marks what is adsorbed. Each fragment is alone in its cell on a clean face, where a film that grows is crowded and rough. Energies are electronic, with no zero-point energy unless they say so. The slab is Ir72, with its lowest 36 atoms held, in a cell of 1.09 nm² by 25 Å, with a dipole correction. Its k-mesh is 2×2 shifted for structures and 3×3 shifted for energies, which are extrapolated from a Gaussian smearing of 0.2 eV. Each energy had a search for lower electronic states. rev-vdW-DF2's also tested for a magnet, and the other methods have spin only where it found one. Free molecules and solids were relaxed in rev-vdW-DF2 too, in cells and meshes of their own, and each method has one cutoff for them and the slab. Atoms count as bonded within 1.22 times the sum of their covalent radii plus 0.1 Å, and hollows of different stacking aren't told apart. Wavenumbers are with the slab held still, so by the reduced mass the stretch of a bond to one of its atoms is too low, by up to about half where that atom is much the lighter.", "search": "The learned potential PET-MAD relaxed 112 starts, which were made by docking it at random sites. It then tried 96 changes to the lowest. Another learned potential relaxed 144 more starts. DFT relaxed 6 of the proposed structures.", "known_errors": ["Against 9 binding energies of H, O and small molecules on Ru, Rh and Ir, derived from measurements, the mean absolute error was 0.33 eV (29% of the mean size) in rev-vdW-DF2, 0.49 (43%) in r²SCAN+rVV10, 0.33 (29%) in optB88-vdW and 0.29 (25%) in RPBE. In rev-vdW-DF2, all of them were too strong. RPBE's error is mostly that of NH₃ and two alkanes, which it binds too weakly or not at all. In rev-vdW-DF2, 7 differences between them of over 0.2 eV (0.61 on average) were 25% off, and 100% had the right sign. So rev-vdW-DF2 missed our pass mark (0.2 eV and 25%, with differences under 50% off and 85% right in sign). Trends between faces are barely tested. No measured case had a halogen, a precursor or a large ligand, or was on Mo or a compound.", "A random 75 early fragments were searched again, about three times as hard and from another seed. In rev-vdW-DF2 that found a state over 0.1 eV lower (3% of a mean formation energy) in 6 of them, by at most 0.8 eV. The larger ones among them had had about 50 to 65 starts on PET-MAD, where later ones have 112."], "first_starts_that_became_something_else_on_PET-MAD": {"BOC(CH3)(CHC(CH3)(O))* + 2 H*": 49, "BHOC(CH3)(CHC(CH3)(O))* + H*": 39, "cyclo[BC(CH3)(CHC(CH3)(O))O]* + 2 H*": 5, "cyclo[BHOC(CH3)CHC(CH3)O]* + H*": 2, "others": 4}, "adsorption_energy_eV": {"reaction": "BH2OC(CH3)(CHC(CH3)(O))(g) → BH2OC(CH3)(CHC(CH3)(O))*", "rev-vdW-DF2": -2.7, "r²SCAN+rVV10": -3.25, "optB88-vdW": -2.62, "RPBE": -1.13, "range": "2.12 eV, 87% of their mean size (0.63 eV without RPBE)", "signs": "agree"}, "formation_energy_eV": {"reaction": "BH3(g) + 2 H2O(g) + 5 CH4(g) → BH2OC(CH3)(CHC(CH3)(O))* + 9 H2(g)", "rev-vdW-DF2": 0.86, "r²SCAN+rVV10": 1.0, "optB88-vdW": 0.86, "RPBE": 3.51, "range": "2.65 eV, 170% of their mean size (0.14 eV without RPBE)", "signs": "agree"}, "desorption": {"about": "Whole, by detailed balance with an ideal gas, assuming that every collision sticks with no barrier, on 15 sites a nm². It may react sooner. The adsorbate's atoms vibrate harmonically on a rigid slab, with imaginary modes and those under 50 cm⁻¹ raised to that, which understates the entropy of what is loosely bound.", "°C": [200, 300, 400], "rev-vdW-DF2_zero_point_change_on_adsorbing_eV": -0.1, "free_energy_of_adsorption_at_10_Pa_eV": {"rev-vdW-DF2": [-1.36, -1.07, -0.79], "r²SCAN+rVV10": [-1.92, -1.63, -1.34], "optB88-vdW": [-1.28, -0.99, -0.71], "RPBE": [0.2, 0.49, 0.78]}, "log10_rate_constant_per_s": {"rev-vdW-DF2": [-10.6, -5.6, -2.1], "r²SCAN+rVV10": [-16.5, -10.5, -6.3], "optB88-vdW": [-9.8, -4.9, -1.5], "RPBE": [6.0, 8.2, 9.6], "range": [22.5, 18.7, 15.9], "range_without_RPBE": [6.7, 5.6, 4.8]}}, "in_rev-vdW-DF2": {"bonded": "B to 1 Ir; H to 1 Ir; C to 1 Ir (×2); O to 1 Ir", "bonds_to_the_slab_Å": {"B1–Ir(s)": [2.09], "H2–Ir(s)": [1.64], "C5–Ir(s)": [2.14], "C10–Ir(s)": [2.13], "O17–Ir(s)": [2.07]}, "own_bonds_Å": {"B1–H3": 1.21, "B1–O4": 1.37, "O4–C5": 1.41, "C5–C6": 1.5, "C5–C10": 1.48, "C10–C12": 1.45, "C12–C13": 1.49, "C12–O17": 1.27}, "bader_charge_e": -0.05, "bader_charges_e": {"B1": 1.57, "O4": -1.3, "C5": 0.41, "C6": 0.04, "C10": -0.11, "C12": 0.81, "C13": -0.0, "O17": -1.07}, "work_function_eV": {"clean": 5.53, "with_it": 4.72}, "d_band_centre_of_the_bonded_atoms_when_clean_eV": -1.9, "largest_move_of_a_slab_atom_Å": 0.17, "wavenumbers_cm-1": "58 60 85 112 136 167 193 220 227 247 304 324 350 425 453 499 514 549 590 635 667 752 806 869 924 945 962 993 1001 1036 1113 1173 1196 1239 1319 1346 1357 1385 1409 1417 1432 1481 1980 2511 2855 2927 2988 3000 3034 3055 3058", "poses_and_their_eV_above_it_on_the_structures_mesh": [["B to 1 Ir; H to 1 Ir; C to 1 Ir (×2); O to 1 Ir", 0.0], ["B to 2 Ir; H to 1 Ir; O to 1 Ir (×2); C to 1 Ir (×2)", 0.48], ["B to 2 Ir; H to 1 Ir; O to 1 Ir (×2); C to 1 Ir (×2)", 0.62], ["B to 3 Ir; H to 1 Ir (×2); O to 1 Ir (×2); C to 1 Ir (×2)", 0.81]], "structure_Å": "B1 0.00 0.00 2.08; H2 -0.67 -1.29 1.44; H3 1.02 -0.26 2.68; O4 -0.97 0.64 2.82; C5 -2.12 1.22 2.25; C6 -3.34 0.81 3.02; H7 -4.23 1.35 2.68; H8 -3.52 -0.27 2.88; H9 -3.18 0.99 4.09; C10 -1.82 2.60 1.80; H11 -0.76 2.85 1.87; C12 -2.69 3.71 2.17; C13 -2.09 4.87 2.89; H14 -1.39 4.55 3.67; H15 -2.88 5.51 3.30; H16 -1.51 5.46 2.15; O17 -3.92 3.75 1.89; Ir(s) -0.26 -0.49 0.07; Ir(s) -2.29 1.36 0.12; Ir(s) -4.51 3.04 0.04"}, "doubts": ["Some of these results are doubtful; see the notes after them."], "notes_on_the_results": {"doubts": ["It is 0.48 eV higher in rev-vdW-DF2 in the lowest pose found with no bond past the usual limit.", "In DFT 2 of its 6 starts didn't stay whole, and the lowest of those became BOC(CH3)(CHC(CH3)(O))* + 2 H*, so this minimum may be a high and short-lived one, whose energy is no guide to how strongly the face binds it."]}, "run_times": ["a search for a fragment's poses with the learned potential PET-MAD (89 atoms): 1,367 s on 16 vCPUs (Intel Xeon).", "relaxations with a learned potential, and not DFT (89 atoms): 14 s on one shared H100.", "rev-vdW-DF2 relaxation of a slab, 7 runs (72 to 89 atoms): 37 to 314 s each on 16 vCPUs (AMD EPYC, Intel Xeon).", "rev-vdW-DF2 single point on a slab, with a search for lower electronic states, 3 runs (72 to 89 atoms): 23 to 350 s each on 16 vCPUs (AMD EPYC).", "r²SCAN+rVV10 single point on a slab, with a search for lower electronic states, 2 runs (72 to 89 atoms): 120 to 552 s each on 16 vCPUs (AMD EPYC).", "optB88-vdW single point on a slab, with a search for lower electronic states, 2 runs (72 to 89 atoms): 48 to 70 s each on 16 vCPUs (AMD EPYC).", "RPBE single point on a slab, with a search for lower electronic states, 2 runs (72 to 89 atoms): 37 to 234 s each on 16 vCPUs (AMD EPYC, Intel Xeon).", "rev-vdW-DF2 force constants of an adsorbate by finite differences in the DFT code, 3 runs (89 atoms): 1,022 to 2,186 s each on 16 vCPUs (AMD EPYC, Intel Xeon)."]}